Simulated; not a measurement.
{"formula": "ZnS", "space_group": "P6_3mc", "property": "an insulator's gap by self-consistent GW, with excitons in the screening", "method": {"name": "QSGW with the vertex, starting from the crystal as relaxed in r²SCAN", "program": "VASP 6.6.1; our DFT code", "as_run": ["QSGW with the vertex, by VASP on top of our DFT code's G₀W₀, on the structure that r²SCAN relaxed in our DFT code, without spin–orbit coupling or phonons. Starting from HSE06, the levels and orbitals are iterated in both G and the screening, first plainly and then with the attraction between electrons and holes in the screening."], "by_quantity": ["band gap, least direct gap: QSGW with the vertex"], "in_general": "Quasiparticle self-consistent GW, with a vertex that adds the attraction between electrons and holes to its screening, and so removes most of plain QSGW's excess. A like method missed measured gaps by 0.3 eV on average over 101 crystals (Großmann and colleagues, 2025). Spin–orbit coupling and phonons, which both narrow gaps, are left out. Our DFT code calculates the first step and VASP the further cycles. Our own scripts extrapolate the first step in plane waves and k-points, add the cycles' change, corrected for their coarse mesh, and interpolate onto denser bands.", "caveats": ["The vertex's step is from 18 k-points, with 18 filled bands and 30 empty ones. The numerical error is about ±0.17 eV, its largest part from the vertex's bands and cycles."]}, "notes": ["QSGW with the vertex, by VASP on top of our DFT code's G₀W₀, on the structure that r²SCAN relaxed in our DFT code, without spin–orbit coupling or phonons. Starting from HSE06, the levels and orbitals are iterated in both G and the screening, first plainly and then with the attraction between electrons and holes in the screening.", "The attraction between electrons and holes makes the electrons screen more strongly, and that is what narrows the gap."], "values": {"band_gap_by_QSGW_with_the_vertex_in_eV": 3.96, "least_direct_gap_by_QSGW_with_the_vertex_in_eV": 3.96}, "structure": {"cell": {"a": 3.806, "c": 6.245}, "sites": [["Zn", "2b", "1/3", "2/3", 0], ["S", "2b", "1/3", "2/3", 0.3743]], "relaxed_in": "r²SCAN", "starting_structure": "a measured one from the Crystallography Open Database"}, "notes_on_the_results": {"notes": ["Band gap by QSGW with the vertex: 3.96 eV, direct, at Γ.", "Between the two edge states HSE06 gives a gap of 3.44 eV, one step of GW from it gives 4.03, QSGW gives 4.38 and QSGW with the vertex gives 3.96."], "on_the_method": {"uncertainty_of_the_calculation": {"band gap": "0.17 eV"}}}, "run_times": {"this_calculation": ["Our DFT code, G₀W₀@HSE06 quasiparticle energies with their ground state, 2 runs (4 atoms, 196 bands, 100 eV screening cutoff): 3.2 min (4×4×4 k-mesh) and 8.4 min (144 k-points) on 4 vCPUs (Intel Xeon).", "Our DFT code, G₀W₀@r²SCAN quasiparticle energies with their ground state, 4 runs (4 atoms, 2×2×2 k-mesh): from 6 s (196 bands, 100 eV screening cutoff) to 8.3 min (1,449 bands, 400 eV screening cutoff) on 4 vCPUs (Intel Xeon), summing to 10 min.", "Our DFT code, r²SCAN single point with band energies (4 atoms, 144 k-points, bands at 23 k-points): 2 s on 4 vCPUs (Intel Xeon 6975P-C)."]}}